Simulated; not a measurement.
{"reaction": "[In(H₂O)₆]³⁺ + C₆H₆NO₆³⁻ ⇌ [In(C₆H₆NO₆)(H₂O)₃] + 3 H₂O", "what": "Binding of C₆H₆NO₆³⁻, to give In(III) with 1 × nitrilotriacetate, at a net charge of 0", "ligand": {"name": "nitrilotriacetate", "as_a_neutral_molecule": "C₆H₉NO₆", "SMILES_without_its_movable_protons,_and_with_its_donors_numbered": "[N:1](CC([O-:4])=[O:5])(CC([O-:6])=[O:7])CC([O-:2])=[O:3]"}, "about": "An equilibrium in water at 25 °C and infinite dilution, of the sort that decides what wet etches, cleans and polishes dissolve and keep in solution. A complex here has one central atom, and is given in its lowest form found, with whatever number of bound waters that has. Ions and ligands are crossed to fill series, so many of these species would really precipitate, polymerise or react further, or form too slowly to be seen, and none of that is considered.", "series": ["Binding of C₆H₆NO₆³⁻, to give M(III) with 1 × nitrilotriacetate, at a net charge of 0", "Binding of L, with a charge of −3, to give In(III) with 1 × L, at a net charge of 0", "Binding of C₆H₆NO₆³⁻, to give In(III) with n × nitrilotriacetate, at a net charge of +3 − 3n"], "method": {"solvent": "There are two models of the water, both inside a continuum. The fuller one gives each solute 12 explicit outer waters, beyond any that are bound to its centre. The other has no outer waters. The continuum has no hydrogen bonds, and hydrates small or highly charged ions too weakly, so without outer waters a reaction that neutralises charge is often too favourable by many powers of ten.", "structures": "The learned potential OrbMol-v2, with a cheap continuum and corrections from DFT, searched the number of bound waters, the donors, the protons' places, the shape and the conformation. The lowest forms were then relaxed in B3LYP-D4 by PySCF, in C-PCM water with SMD's radii, with def2-SVP on H to F, def2-TZVP on heavier atoms (less the main groups' f functions), and diffuse functions on N, chalcogens and halogens. They were ranked by their free energy in ωB97M-V, the main method, less 8 kJ/mol for each bound water, which is our estimate of its gain from outer waters. The lowest was given outer waters, as were any close second and any likely form with one or two more bound waters, which may last only among outer ones. The lowest of those was then taken, by that method and the potential's vibrations, or by DFT's own where those were in doubt. It's used in every method. The model with no outer waters uses the form from which that cluster was begun, which needn't be its own lowest. Except under its clusters, a species is described below as it is with no outer waters.", "outer_waters": "The learned potential searched about 250 arrangements of the outer waters on that form, and B3LYP-D4 relaxed the whole of the likeliest cluster in which the solute keeps its protons and ligands. Its vibrations are from one-sided differences of DFT's forces, less the potential's estimate of their anharmonic error. A solute X has the chemical potential of X(H₂O)₁₂, less that of (H₂O)₁₂ at a twelfth of the liquid's concentration. One minimum so stands for the liquid's many arrangements. Bound waters may come off as it relaxes, which leaves more than 12 outer ones, and those further ones are subtracted at water's own chemical potential. The solute's conformation isn't searched again among the waters, so it may keep an inner hydrogen bond that they would really open. A free ligand, or an ion with only water's ligands, usually has the mean of two or three independent searches. Any CCSD(T) value with outer waters is ωB97M-V's, plus what CCSD(T) changes in the reaction without them, in which each proton is for this counted as H₃O⁺ less H₂O. There is none if a species has another form among the waters.", "free_energies": "All methods share the terms for nuclear motion: a rigid rotor with B3LYP-D4's unscaled harmonic vibrations, from differences of its forces, with Grimme's free-rotor entropy for modes under about 100 cm⁻¹. Small imaginary wavenumbers, which waters' nearly free turns often give, count as real. The terms include the spin's multiplicity and the symmetry number, which for a complex and its clusters is that of its donors on the nearest ideal polyhedron, halved if it's chiral and its ligand isn't. A linear complex has the whole molecule's, if that is larger. Other forms, conformers and orbital degeneracy aren't counted. Solutes are at 1 mol/L, and water is the pure liquid.", "energies": "Final energies are single points by PySCF, in the def2-TZVPD basis with density fitting, in SMD's continuum of water at 25 °C, with SMD18's radii for Br and I and at least 2 Å for each metal. Elements past Kr have def2's scalar-relativistic core potentials, and there is no other relativity, no spin–orbit coupling and no counterpoise correction. The second continuum is C-PCM, with 1.2 times the van der Waals radii (1.32 Å for H, and at least 2.4 Å for metals) and no surface tensions. The values in a vacuum are on the same structures. There most ions with two or more negative charges don't bind their last electrons, which only the basis holds in.", "water": "With outer waters, a water molecule's chemical potential is the step from (H₂O)₁₂ to (H₂O)₁₃, by the means of about 16 searches of each. Without them, it's that of one molecule in the continuum, at 55.34 mol/L.", "properties": "Charges, spins and Wiberg's bond orders are of ωB97M-V's orbitals in SMD, in intrinsic atomic orbitals that are built on the free atoms' Hartree–Fock orbitals. The frontier levels are that calculation's too, where the lowest empty one is often a diffuse state, and the dipole is about the centre of mass.", "tests": "Of 464 species that were searched again with twice the starts, 13 came out over 14 kJ/mol lower with outer waters, which is 2.5 powers of ten in a constant, and 13 as much higher. The largest fall was 25 kJ/mol. Of 925 searches of outer waters on ions that had several, 1 ended over 25 kJ/mol above their middle one, or the lower of two. Such a stray is left out, but wouldn't be noticed in a complex with a ligand, which nearly always has only one. In 189 reactions with no outer waters, ωB97M-V/def2-QZVPPD was 2.9 kJ/mol from the main method on average (4.2% of their free energies' mean size). In 189 reactions with no outer waters, ωB97M-V by Psi4 was 0.9 kJ/mol from the main method on average (1.3% of their free energies' mean size).", "runs": "The runs below include those on rival forms, whose warnings needn't apply to the forms that are used."}, "results": [{"model": "with 12 outer waters", "equation": "[In(H₂O)₆]³⁺ + C₆H₆NO₆³⁻ ⇌ [In(C₆H₆NO₆)(H₂O)₃] + 3 H₂O", "known_error": "Against 553 binding constants that were measured, or follow from measured constants, ωB97M-V's values with 12 outer waters were 2.5 powers of ten off on average (50% of their mean size), with a mean error of +1.8. The other methods' average misses were: PBE0-D3(BJ) 3.3, r²SCAN-D4 2.9, CCSD(T) 2.5 (on 131). Between like-charged cases that differ only in the ion or the ligand, the 2741 changes were off by 67% of their measured mean size, and 92% of the 1754 of a power of ten or more had the right sign. Within one oxidation state, the 2708 changes were off by 67% of their measured mean size, and 92% of the 1736 of a power of ten or more had the right sign. The check of ωB97M-V, whose marks were 2 powers of ten, 50% and 85%, was missed. For the 80 with a ligand that we class, like this one, as binding by three or more donors, the mean error was +6.2, with a standard deviation of 4.0. For the 7 with this case's charges, the mean error was +5.8, with a standard deviation of 2.9. For the 17 with this ion, the mean error was +0.4, with a standard deviation of 2.4. For the 9 with this ligand, the mean error was +6.3, with a standard deviation of 2.3.", "scatter": "Independent searches of one solute's outer waters scatter by about 6 kJ/mol, which here is a standard deviation of about 1.4 in the value.", "log₁₀ K of binding": {"ωB97M-V": 24.0, "PBE0-D3(BJ)": 23.0, "r²SCAN-D4": 23.7}, "agreement": "The 3 methods agree in sign, and span 1.0, or 4% of ωB97M-V's value. They share the structures and the model of the water, whose errors aren't in that spread."}, {"model": "with no outer waters", "equation": "[In(H₂O)₆]³⁺ + C₆H₆NO₆³⁻ ⇌ [In(C₆H₆NO₆)(H₂O)₃] + 3 H₂O", "known_error": "Against 553 binding constants that were measured, or follow from measured constants, ωB97M-V's values with no outer waters were 9.3 powers of ten off on average (185% of their mean size), with a mean error of +9.3. The other methods' average misses were: PBE0-D3(BJ) 10.0, r²SCAN-D4 10.1, LC-ωPBE-D3(BJ) 10.4, CCSD(T) 9.1 (on 188). Between like-charged cases that differ only in the ion or the ligand, the 2741 changes were off by 121% of their measured mean size, and 93% of the 1754 of a power of ten or more had the right sign. Within one oxidation state, the 2708 changes were off by 120% of their measured mean size, and 93% of the 1736 of a power of ten or more had the right sign. The check of ωB97M-V, whose marks were 2 powers of ten, 50% and 85%, was missed. For the 80 with a ligand that we class, like this one, as binding by three or more donors, the mean error was +16.8, with a standard deviation of 9.9. For the 7 with this case's charges, the mean error was +27.5, with a standard deviation of 6.1. For the 17 with this ion, the mean error was +11.2, with a standard deviation of 5.1. For the 9 with this ligand, the mean error was +24.1, with a standard deviation of 7.1.", "log₁₀ K of binding": {"ωB97M-V": 43.6, "PBE0-D3(BJ)": 43.6, "r²SCAN-D4": 43.8, "LC-ωPBE-D3(BJ)": 44.5}, "agreement": "The 4 methods agree in sign, and span 0.9, or 2% of ωB97M-V's value. They share the structures and the model of the water, whose errors aren't in that spread.", "in_another_continuum": {"ωB97M-V in C-PCM": 63.4}}], "free_energy's_parts_kJ_per_mol": {"ωB97M-V energy in a vacuum": -3398.5, "ωB97M-V SMD solvation": 3181.7, "B3LYP-D4 nuclear motion, with spin and symmetry": -31.8, "total with no outer waters": -248.7, "ωB97M-V change to the model with outer waters": 111.8, "total with 12 outer waters": -136.8}, "species": [{"species": "[In(H₂O)₆]³⁺", "spin": "singlet", "coordination_number": 6, "shape": "octahedral", "bonds_to_the_centre": [{"donor": "H₂O", "B3LYP-D4_lengths_Å": [2.191, 2.192, 2.193, 2.193, 2.197, 2.199], "ωB97M-V_bond_orders": [0.33, 0.33, 0.33, 0.33, 0.33, 0.33]}], "ωB97M-V_charges_e": {"In": 1.79, "H₂O, on average": 0.2}, "most_positive_proton": {"on": "O", "ωB97M-V_charge_e": 0.451, "B3LYP-D4_bond_length_Å": 0.974}, "ωB97M-V_levels_eV": {"highest filled": -13.05, "lowest empty": -0.287}, "ωB97M-V_dipole_D": 6.04, "ωB97M-V_SMD_solvation_energy_kJ_per_mol": -1974.4, "B3LYP-D4_zero_point_energy_kJ_per_mol": 389.9, "symmetry_number": 24, "searched": {"relaxations by the learned potential": 264, "constitutions ranked by DFT": 9, "forms that DFT began to relax": 6}, "other_forms": [{"form": "[In(H₂O)₇]³⁺", "spin": "singlet", "shape": "capped trigonal prismatic", "donors": {"H₂O": 7}, "free_energy_above_it_with_no_outer_waters_kJ_per_mol": {"ωB97M-V": 15.3, "PBE0-D3(BJ)": 21.7, "r²SCAN-D4": 11.4, "LC-ωPBE-D3(BJ)": 23.9}}, {"form": "[In(H₂O)₈]³⁺", "spin": "singlet", "shape": "square antiprismatic", "donors": {"H₂O": 8}, "free_energy_above_it_with_no_outer_waters_kJ_per_mol": {"ωB97M-V": 23.5, "PBE0-D3(BJ)": 35.5, "r²SCAN-D4": 18.6, "LC-ωPBE-D3(BJ)": 40.1}}], "forms_compared_with_outer_waters": {"about": "Each is from its own search, and as DFT left it. Their free energies are by ωB97M-V and the learned potential's vibrations, and are unsure by about 10 kJ/mol. ", "forms": [{"form": "[In(H₂O)₆]³⁺", "spin": "singlet", "shape": "octahedral", "donors": {"H₂O": 6}, "free_energy_kJ_per_mol": 0}, {"form": "[In(H₂O)₈]³⁺", "spin": "singlet", "shape": "dodecahedral", "donors": {"H₂O": 8}}]}, "its_clusters_with_outer_waters": [{"hydrogen_bonds_given_to_the_outer_waters": 12, "hydrogen_bonds_taken_from_them": 3, "ωB97M-V_charge_on_them_e": 0.91, "B3LYP-D4_bonds_to_the_centre_Å": {"H₂O": [2.196, 2.199, 2.2, 2.203, 2.204, 2.215]}, "ωB97M-V_chemical_potential_less_that_with_no_outer_waters_kJ_per_mol": -68.6}, {"hydrogen_bonds_given_to_the_outer_waters": 12, "hydrogen_bonds_taken_from_them": 2, "ωB97M-V_charge_on_them_e": 0.98, "B3LYP-D4_bonds_to_the_centre_Å": {"H₂O": [2.168, 2.185, 2.198, 2.198, 2.219, 2.233]}, "ωB97M-V_chemical_potential_less_that_with_no_outer_waters_kJ_per_mol": -74.7}]}, {"species": "C₆H₆NO₆³⁻", "spin": "singlet", "ωB97M-V_most_negative_donor's_charge_e": -0.8, "ωB97M-V_levels_eV": {"highest filled": -8.394, "lowest empty": 1.098}, "ωB97M-V_dipole_D": 8.41, "ωB97M-V_SMD_solvation_energy_kJ_per_mol": -1629.6, "B3LYP-D4_zero_point_energy_kJ_per_mol": 333.8, "symmetry_number": 3, "searched": {"relaxations by the learned potential": 264, "constitutions ranked by DFT": 1, "forms that DFT began to relax": 5}, "its_clusters_with_outer_waters": [{"hydrogen_bonds_given_to_the_outer_waters": 0, "hydrogen_bonds_taken_from_them": 13, "ωB97M-V_charge_on_them_e": -0.99, "ωB97M-V_chemical_potential_less_that_with_no_outer_waters_kJ_per_mol": -47.3}, {"hydrogen_bonds_given_to_the_outer_waters": 0, "hydrogen_bonds_taken_from_them": 12, "ωB97M-V_charge_on_them_e": -0.97, "ωB97M-V_chemical_potential_less_that_with_no_outer_waters_kJ_per_mol": -48.7}, {"hydrogen_bonds_given_to_the_outer_waters": 0, "hydrogen_bonds_taken_from_them": 12, "ωB97M-V_charge_on_them_e": -0.95, "ωB97M-V_chemical_potential_less_that_with_no_outer_waters_kJ_per_mol": -50.7}]}, {"species": "[In(C₆H₆NO₆)(H₂O)₃]", "spin": "singlet", "coordination_number": 7, "shape": "capped octahedral", "opposite_each_other": ["H₂O and carboxyl O of C₆H₆NO₆", "H₂O and carboxyl O of C₆H₆NO₆", "H₂O and carboxyl O of C₆H₆NO₆"], "bonds_to_the_centre": [{"donor": "carboxyl O of C₆H₆NO₆", "B3LYP-D4_lengths_Å": [2.187, 2.189, 2.189], "ωB97M-V_bond_orders": [0.36, 0.36, 0.36]}, {"donor": "amine N of C₆H₆NO₆", "B3LYP-D4_lengths_Å": [2.392], "ωB97M-V_bond_orders": [0.25]}, {"donor": "H₂O", "B3LYP-D4_lengths_Å": [2.298, 2.301, 2.303], "ωB97M-V_bond_orders": [0.26, 0.26, 0.26]}], "ωB97M-V_charges_e": {"In": 1.54, "C₆H₆NO₆": -2.02, "H₂O, on average": 0.16}, "most_positive_proton": {"on": "O", "ωB97M-V_charge_e": 0.435, "B3LYP-D4_bond_length_Å": 0.972}, "ωB97M-V_levels_eV": {"highest filled": -9.846, "lowest empty": 0.267}, "ωB97M-V_dipole_D": 18.03, "ωB97M-V_SMD_solvation_energy_kJ_per_mol": -329.9, "B3LYP-D4_zero_point_energy_kJ_per_mol": 539.4, "symmetry_number": 3, "searched": {"relaxations by the learned potential": 616, "constitutions ranked by DFT": 46, "forms that DFT began to relax": 9}, "B3LYP-D4_harmonic_wavenumbers_cm⁻¹": "47i 25 49 58 66 75 81 96 127 134 138 142 157 161 166 181 208 209 245 273 274 303 305 330 380 382 394 450 452 467 505 532 532 581 603 612 625 637 639 737 746 747 927 934 934 959 997 998 1024 1145 1145 1270 1284 1285 1351 1351 1354 1389 1390 1392 1435 1437 1452 1573 1574 1579 1644 1644 1651 3060 3060 3064 3115 3120 3121 3737 3737 3740 3814 3814 3815", "B3LYP-D4_atoms_Å": "In 0.000 0.000 0.000; N 2.091 1.150 0.169; C 2.939 0.328 1.045; C 2.664 -1.171 0.897; O 1.508 -1.520 0.456; O 3.539 -1.975 1.246; C 2.613 1.245 -1.202; C 1.504 1.401 -2.246; O 0.335 0.964 -1.937; O 1.785 1.893 -3.348; C 1.782 2.466 0.749; C 0.617 2.418 1.741; O -0.231 1.460 1.612; O 0.516 3.317 2.587; H 4.009 0.526 0.878; H 2.718 0.576 2.095; H 3.138 0.311 -1.454; H 3.336 2.069 -1.305; H 1.468 3.149 -0.055; H 2.664 2.912 1.235; O -1.188 -1.203 1.562; O -2.109 0.760 -0.528; O -0.656 -1.737 -1.355; H -1.655 -1.971 1.193; H -0.474 -2.616 -0.983; H -2.307 0.727 -1.479; H -1.866 -0.681 2.023; H -2.826 0.268 -0.094; H -1.605 -1.734 -1.569", "its_clusters_with_outer_waters": [{"hydrogen_bonds_given_to_the_outer_waters": 6, "hydrogen_bonds_taken_from_them": 7, "ωB97M-V_charge_on_them_e": -0.01, "B3LYP-D4_bonds_to_the_centre_Å": {"carboxyl O of C₆H₆NO₆": [2.186, 2.195, 2.21], "amine N of C₆H₆NO₆": [2.447], "H₂O": [2.252, 2.259, 2.295]}, "ωB97M-V_chemical_potential_less_that_with_no_outer_waters_kJ_per_mol": -35.8}], "the_first_cluster's_B3LYP-D4_atoms_Å": "In 0.000 0.000 0.000; N 2.030 1.365 0.052; C 3.070 0.500 0.628; C 2.864 -0.972 0.282; O 1.737 -1.327 -0.189; O 3.789 -1.784 0.508; C 2.307 1.739 -1.339; C 1.042 1.893 -2.178; O -0.030 1.336 -1.760; O 1.116 2.518 -3.255; C 1.720 2.520 0.908; C 0.758 2.154 2.037; O 0.049 1.104 1.886; O 0.667 2.894 3.035; H 4.081 0.810 0.319; H 3.035 0.564 1.725; H 2.890 0.941 -1.822; H 2.904 2.662 -1.406; H 1.211 3.289 0.306; H 2.630 2.978 1.327; O -0.561 -1.572 1.575; O -2.159 0.621 0.145; O -0.719 -1.541 -1.487; H -0.681 -2.464 1.165; H -0.639 -2.437 -1.081; H -2.711 0.147 -0.529; H -1.380 -1.301 2.054; H -2.501 0.368 1.039; H -1.673 -1.399 -1.721; O 5.599 -0.962 2.420; H 5.022 -1.301 1.694; H 6.055 -1.744 2.766; O -5.655 -1.807 -2.495; H -6.252 -1.780 -1.730; H -5.586 -2.749 -2.715; O 1.628 -2.099 3.226; H 2.164 -2.647 2.632; H 0.853 -1.844 2.677; O 3.420 3.818 -4.069; H 2.603 3.351 -3.776; H 3.201 4.170 -4.944; O 2.395 -4.258 0.503; H 2.622 -4.715 1.327; H 2.926 -3.427 0.511; O -0.647 2.156 -5.360; H -0.312 1.402 -5.867; H 0.001 2.274 -4.624; O -0.286 -3.784 0.065; H -0.756 -4.630 0.052; H 0.669 -3.995 0.227; O -1.563 1.734 4.380; H -0.799 2.178 3.940; H -2.153 2.454 4.653; O 3.463 -0.171 4.121; H 2.769 -0.794 3.812; H 4.245 -0.409 3.578; O -3.204 -0.666 -1.978; H -4.083 -1.071 -2.166; H -3.064 0.081 -2.611; O -2.637 -0.186 2.711; H -2.291 0.507 3.330; H -3.483 -0.482 3.077; O -2.382 1.591 -3.228; H -1.987 1.713 -4.118; H -1.584 1.555 -2.653"}], "run_times": ["a search by a learned potential (OrbMol-v2, with a cheap continuum), with single points by B3LYP-D4 in C-PCM water in PySCF, 2 runs (3 to 25 atoms): 18 to 179 s each on 8 vCPUs (AMD EPYC).", "relaxation of the likeliest forms by B3LYP-D4 in C-PCM water, in PySCF, 3 runs (19 to 25 atoms): 99 to 591 s each on 8 vCPUs (AMD EPYC, Intel Xeon).", "a search by a learned potential (OrbMol-v2, with a cheap continuum), with single points and forces by B3LYP-D4 in C-PCM water in PySCF (25 atoms): 411 s on 8 vCPUs (AMD EPYC).", "relaxation of the likeliest forms by B3LYP-D4 in C-PCM water, in PySCF (3 atoms): 17 s on 4 vCPUs (AMD EPYC).", "vibrations by B3LYP-D4 in C-PCM water, in PySCF (3 atoms): 5 s on 4 vCPUs (AMD EPYC).", "def2-TZVPD single points in PySCF, in four functionals in SMD water, and in ωB97M-V also in C-PCM and a vacuum, 9 runs (3 to 25 atoms): 11 to 880 s each on 4 vCPUs (AMD EPYC, Intel Xeon).", "vibrations by B3LYP-D4 in C-PCM water, in PySCF, 6 runs (19 to 29 atoms): 238 to 1,621 s each on 16 vCPUs (AMD EPYC, Intel Xeon).", "a search of outer waters by a learned potential (OrbMol-v2, with a cheap continuum), 8 runs (55 to 65 atoms): 778 to 1,809 s each on 32 vCPUs (AMD EPYC, Intel Xeon).", "relaxation with outer waters by B3LYP-D4 in C-PCM water, in PySCF, 7 runs (55 to 61 atoms): 725 to 1,228 s each on 16 vCPUs (AMD EPYC, Intel Xeon).", "def2-TZVPD single points in PySCF, in three functionals in SMD water, 2 runs (55 atoms): 1,072 to 1,727 s each on 16 vCPUs (AMD EPYC).", "def2-TZVPD single points in PySCF, in three functionals in SMD water, 5 runs (55 to 61 atoms): 846 to 1,234 s each on 32 vCPUs (AMD EPYC, Intel Xeon).", "vibrations with outer waters by B3LYP-D4 in C-PCM water, in PySCF, 14 runs (55 to 65 atoms): 1,533 to 7,926 s each on 32 vCPUs (AMD EPYC, Intel Xeon).", "a search by a learned potential (OrbMol-v2, with a cheap continuum), with single points by B3LYP-D4 in C-PCM water in PySCF, 2 runs (19 to 35 atoms): 186 to 767 s each on 16 vCPUs (AMD EPYC).", "relaxation of the likeliest forms by B3LYP-D4 in C-PCM water, in PySCF, 2 runs (29 atoms): 532 to 772 s each on 16 vCPUs (AMD EPYC, Intel Xeon).", "a search by a learned potential (OrbMol-v2, with a cheap continuum), with single points and forces by B3LYP-D4 in C-PCM water in PySCF (38 atoms): 1,236 s on 16 vCPUs (AMD EPYC).", "def2-TZVPD single points in PySCF, in four functionals in SMD water, and in ωB97M-V also in C-PCM and a vacuum, 5 runs (26 to 29 atoms): 1,015 to 1,348 s each on 8 vCPUs (AMD EPYC).", "relaxation with outer waters by B3LYP-D4 in C-PCM water, in PySCF (65 atoms): 1,239 s on 32 vCPUs (AMD EPYC).", "def2-TZVPD single points in PySCF, in three functionals in SMD water (65 atoms): 1,115 s on 60 vCPUs (Intel Xeon)."]}